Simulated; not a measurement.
{"formula": "La2Au4SnBi", "space_group": "P-3m1", "property": "surface energy and work function", "of": {"face": "(0 0 0 1)", "terminations": ["Bi, with Au at 1.11 Å beneath it as cut", "Au, with La at 1.33 Å beneath it as cut"]}, "method": {"name": "r²SCAN on a slab", "program": "dft", "known_error": "In our r²SCAN tests, work functions were 0.2 eV too low on average and up to 0.7 (37 faces of 16 crystals), and five elements' mean surface energies within 21% of measurement; compounds' are untested."}, "notes": ["The surface stress is rough: in our test on one face of a metal, it went from 0.8 to 1.9 N/m with the mesh and the thickness.", "The cut breaks 14.8 Au–Bi (3.01 Å), 14.8 La–Bi (3.71 Å) and 9.8 La–Au (3.55 Å) bonds per nm², besides 14.8 Au–Au (3.57 Å) contacts, for the two new faces together.", "The slab's two sides differ, so its energy and stress are their means, and any pair of numbers is in the order of the terminations.", "The slab is bare and stoichiometric. A learned potential (PET-OMat) chose its cut and starting positions, from which r²SCAN relaxed it, with its middle held. A reconstruction may have been missed, and no other thickness was tried.", "The values leave out spin–orbit coupling."], "values": {"mean_surface_energy_J_per_m2": 0.89, "work_function_eV": [5.01, 4.15], "mean_tensile_surface_stress_averaged_over_directions_N_per_m": 1.4, "outer_atoms_move_out_from_slab_middle_A": [{"Bi": -0.14}, {"Au": 0.08}]}, "structure": {"cell": {"a": 4.846, "c": 9.748}, "sites": [["La", "2d", "1/3", "2/3", 0.2497], ["Au", "2d", "1/3", "2/3", 0.614], ["Au", "2d", "1/3", "2/3", 0.9085], ["Sn", "1a", 0, 0, 0], ["Bi", "1b", 0, 0, 0.5]], "relaxed_in": "r²SCAN", "starting_structure": "a calculated one from the Open Quantum Materials Database", "slab": {"atoms": 16, "thickness_A": 19.5, "surface_cell": {"a": 4.85, "b": 4.85, "gamma": 120.0}}}, "ground_state": {"method": "r²SCAN", "program": "dft", "energy_above_hull_meV_per_atom": 14, "magnetic_order": "none"}, "run_times": {"this_property": ["The learned potential PET-OMat, first guess at the structure, which DFT may not use (8 atoms): 11 s on 4 vCPUs (Intel Xeon).", "The learned potential PET-OMat, screening and relaxations of candidate slabs, 4 runs (at most 112 atoms): from 37 s (1 face) to 5.2 min (12 faces) on 16 vCPUs, summing to 7.7 min.", "r²SCAN relaxation in a fixed cell, 6 runs (cell with vacuum): from 24 s (16 atoms, 64 k-points, 5 steps) to 3.2 min (24 atoms, 32 k-points, 12 steps) on 16 vCPUs, summing to 11 min.", "r²SCAN single point, 12 runs: from 10 s (16 atoms, 144 k-points, cell with vacuum) to 12 min (48 atoms, 36 k-points, cell with vacuum) on 16 vCPUs, summing to 22 min.", "Together these used 11 vCPU-hours.", "These runs were for 6 cuts of its faces together."]}}